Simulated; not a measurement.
{"formula": "LiSrB3S6", "space_group": "Cc", "property": "effective masses", "method": {"name": "r²SCAN without spin–orbit coupling or phonons, as the bare bands' conductivity masses, averaged over each edge's carriers at 300 K", "program": "The DFT code and BoltzTraP2 26.3.1"}, "notes": ["A carrier's mass is the harmonic mean over directions.", "The distance to the next band is the least at one k-point, among the states within 0.1 eV of the edge.", "Coordinates of k are in the reciprocal axes of the conventional cell.", "The remaining notes are on the crystal's structure and ground state.", "The gap in r²SCAN is typically 20 to 30% too narrow, by our tests."], "caution": "Some of these results are doubtful; see the notes after them.", "structure": {"cell": {"a": 15.004, "b": 8.747, "c": 7.938, "beta": 116.83}, "sites": [["Li", "4a", 0, 0.1065, 0], ["Sr", "4a", 0.1612, 0.3802, 0.4601], ["B", "4a", 0.2007, 0.0387, 0.8903], ["B", "4a", 0.3268, 0.3201, 0.9063], ["B", "4a", 0.4226, 0.0068, 0.9948], ["S", "4a", 0.0296, 0.392, 0.0381], ["S", "4a", 0.0872, 0.0488, 0.3564], ["S", "4a", 0.2043, 0.246, 0.8622], ["S", "4a", 0.3058, 0.0892, 0.4465], ["S", "4a", 0.3235, 0.4839, 0.343], ["S", "4a", 0.4422, 0.212, -0.0025]], "relaxed_in": "r²SCAN", "starting_structure": "a measured one from the Crystallography Open Database"}, "values": {"electron_mass_mₑ": 4.0, "electron_masses_by_direction_mₑ": {"along b": 2.7, "at 8° from the normal to the bc plane": 4.3, "at 8° from c": 7.5}, "electron_density_of_states_mass_mₑ": 7.4, "effective_density_of_conduction_states_at_300_K_per_cm3": 5.1e+20, "conduction_bottom_at": "near k = (0.5, 0.3, −0.22)", "distance_to_the_next_conduction_band_eV": 0.01, "hole_mass_mₑ": 2.6, "hole_masses_by_direction_mₑ": {"normal to the bc plane": 1.4, "along b": 2.8, "along c": 12}, "hole_density_of_states_mass_mₑ": 4.2, "effective_density_of_valence_states_at_300_K_per_cm3": 2.2e+20, "valence_top_at": "near k = (0, 0.59, 0)", "distance_to_the_next_valence_band_eV": 0.06}, "ground_state": {"method": "r²SCAN", "program": "dft", "energy_above_hull_meV_per_atom": 0, "magnetic_order": "none"}, "notes_on_the_results": {"on_the_method": {"known_error": "We have no test on bands as narrow as its electrons', whose masses depend strongly on the functional, and whose real carriers often hop as small polarons, while in our tests the holes' masses of nine semiconductors were 13% off HSE06's."}}, "run_times": {"this_property": ["r²SCAN single point with band energies, 6 runs (22 atoms, 24 k-points): from 13 s (bands at 23 k-points) to 53 s (bands at 320 k-points) on 16 vCPUs (AMD EPYC), summing to 3.8 min.", "r²SCAN single point with band energies (22 atoms, 24 k-points, bands at 2 k-points): 18 s on 4 vCPUs (AMD EPYC).", "BoltzTraP2, band interpolation and Boltzmann transport (22 atoms, 9 bands, 557 irreducible k-points): 17 s on 4 vCPUs (AMD EPYC).", "Together these used 62 vCPU-minutes."]}}